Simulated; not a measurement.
{"material": "Ga0.75Sc0.25N with La on 4.17% of the cation sites, stress-free", "series": ["Wurtzites with 2 La on cation sites, in a cell of 48 formula units, stress-free: the host changes", "Ga0.75Sc0.25N with 2 X on cation sites, in a cell of 48 formula units, stress-free: the element X changes", "Ga0.75Sc0.25N with n La on cation sites, in a cell of 48 formula units, stress-free: the number n changes"], "method": "Plane-wave PAW DFT in our DFT code, with static nuclei, in a neutral periodic cell of 48 formula units, Ga34Sc12La2N48. Structures were searched with the learned potential PET-MAD, which also proposed the steps, and relaxed on r²SCAN+rVV10's forces at the k-point (¼, ¼, ¼). Values in r²SCAN, PBEsol and LDA are each relaxed again in that functional, on its own lattice, and HSE06's are single points on the r²SCAN+rVV10 structures. Energies, gaps and charges are taken on four k-points that include Γ, after a search for lower electronic states, which also tries spin in the main method, and in the others if the gap is narrow. A gap is between the last filled and the first empty level there, a defect's included. The smooth cutoff is centred at 570 eV, or 510 eV in HSE06. The cell's size and c/a are free, and it keeps its hexagonal or cubic shape. The cations are in one fixed quasi-random arrangement. Coordinations are Hoppe's effective ones, with their weighted bond lengths. The layered structure is the wurtzite's own cell, relaxed with each column's mean buckling held at zero, so it needn't be a minimum. Rock salt and zinc blende have a quasi-random arrangement of their own. Two cells' levels are lined up by the mean electrostatic potential at their N atoms. There is no vibrational, surface or interface energy.", "known_errors": ["The checks against measurements give mean differences, for r²SCAN+rVV10 unless another method is named. Our marks were set beforehand. A value's is in brackets, and changes between compositions or stresses have to be within 50% of their size, with 80% going the right way.", "The lattice constant a, against AlScN and GaScN films: 0.8% off on 13 values (mark 1%); the changes are 31% off; 9 of 9 go the right way. This met our marks.", "The ratio c/a, against AlScN, AlBN, GaScN and ZnMgO films: 0.9% off on 20 values (mark 1.5%); the changes are 33% off; 12 of 12 go the right way. This met our marks.", "The HSE06 gap, against AlScN, AlBN, AlYN and ZnMgO films: 12% off on 13 values (mark 10%); the changes are 39% off; 7 of 8 go the right way. This missed our marks.", "The dopant's share past which rock salt is lower than wurtzite, against where it first appears in films: 33% off on 4 values (mark 25%). This missed our marks. It's 49% against 35 to 40% in AlScN, 37% against 58% in ZnMgO, and 19% against 30% in AlCrN.", "Other dopants weren't checked, nor the effects of vacancies or strain.", "VASP's r²SCAN+rVV10 differs by 1% on 7 energies (of 339 meV per formula unit on average).", "In undoped crystals, on 33 energies (of 350 meV per formula unit on average), the differences from the RPA are 3% for r²SCAN+rVV10, 5% for r²SCAN, 9% for PBEsol, 6% for LDA and 4% for HSE06.", "A doped cell's stress-free phases are searched twice, the second time harder. So a lower form may remain.", "Another quasi-random arrangement of the dopants changed 36 energies between phases by 5% on average, and 27 meV per formula unit at most."], "doubts": ["Some of these results are doubtful; see the notes after them."], "energy_over_the_wurtzite_phase_meV_per_formula_unit": {"layered hexagonal (held flat)": {"r²SCAN+rVV10": 267.5, "r²SCAN": 276.7, "PBEsol": 241.4, "LDA": 246.9, "HSE06": 273.0, "methods_agree_on_the_sign": "yes"}, "rock salt": {"r²SCAN+rVV10": 482.1, "PBEsol": 447.0, "LDA": 445.7, "HSE06": 536.8, "methods_agree_on_the_sign": "yes among these, but there is no value in r²SCAN"}, "zinc blende": {"r²SCAN+rVV10": 65.2, "r²SCAN": 64.6, "PBEsol": 59.1, "LDA": 60.2, "HSE06": 69.1, "methods_agree_on_the_sign": "yes"}}, "lowest_of_these": {"r²SCAN+rVV10": "wurtzite", "r²SCAN": "wurtzite", "PBEsol": "wurtzite", "LDA": "wurtzite", "HSE06": "wurtzite"}, "changes": {"from": "GaN with Sc on 25% of the cation sites, stress-free", "the layered hexagonal (held flat) phase's energy over the wurtzite phase's, in meV per formula unit": {"r²SCAN+rVV10": -0.7, "r²SCAN": -2.1, "PBEsol": -6.9, "LDA": -5.2, "HSE06": -3.1, "methods_agree_on_the_sign": "too close to tell"}, "the rock salt phase's energy over the wurtzite phase's, in meV per formula unit": {"r²SCAN+rVV10": 9.7, "PBEsol": 0.2, "LDA": 2.1, "HSE06": 0.0, "methods_agree_on_the_sign": "too close to tell among these, but there is no value in r²SCAN"}, "the zinc blende phase's energy over the wurtzite phase's, in meV per formula unit": {"r²SCAN+rVV10": 13.3, "r²SCAN": 13.0, "PBEsol": 12.3, "LDA": 13.1, "HSE06": 12.5, "methods_agree_on_the_sign": "yes"}, "the wurtzite phase's gap, in eV": {"r²SCAN+rVV10": -0.31, "r²SCAN": -0.31, "PBEsol": -0.32, "LDA": -0.36, "HSE06": -0.27, "methods_agree_on_the_sign": "yes"}, "the wurtzite phase's last filled and first empty levels, in eV": {"HSE06": [0.08, -0.18]}}, "phases": {"wurtzite": {"search": "PET-MAD relaxed 51 starts, of which 51 kept this phase, and r²SCAN+rVV10 refined 2.", "r²SCAN+rVV10": {"a_A": 3.303, "c_A": 5.223, "c_over_a": 1.581, "mean_u": 0.3853, "least_and_most_buckling_of_a_column_A": [0.29, 0.69], "volume_per_cation_site_A3": 24.67, "by_element": {"Ga": {"coordination": 4.0, "bond_A": 1.96, "bader_charge_e": 1.64}, "Sc": {"coordination": 4.0, "bond_A": 2.084, "bader_charge_e": 1.89}, "La": {"coordination": 4.0, "bond_A": 2.326, "bader_charge_e": 1.84}, "N": {"coordination": 3.8, "bond_A": 1.987, "bader_charge_e": -1.71}}}, "r²SCAN": {"a_A": 3.309, "c_A": 5.238}, "PBEsol": {"a_A": 3.304, "c_A": 5.223}, "LDA": {"a_A": 3.274, "c_A": 5.173}, "gap_eV": {"r²SCAN+rVV10": 2.52, "r²SCAN": 2.52, "PBEsol": 2.06, "LDA": 2.23, "HSE06": 3.39}}, "layered hexagonal (held flat)": {"r²SCAN+rVV10": {"a_A": 3.451, "c_A": 4.637, "c_over_a": 1.344, "mean_u": 0.5, "least_and_most_buckling_of_a_column_A": [0.0, 0.0], "volume_per_cation_site_A3": 23.91, "by_element": {"Ga": {"coordination": 3.8, "bond_A": 1.985, "bader_charge_e": 1.66}, "Sc": {"coordination": 4.6, "bond_A": 2.122, "bader_charge_e": 1.9}, "La": {"coordination": 4.8, "bond_A": 2.338, "bader_charge_e": 1.82}, "N": {"coordination": 3.8, "bond_A": 2.021, "bader_charge_e": -1.73}}}, "r²SCAN": {"a_A": 3.454, "c_A": 4.666}, "PBEsol": {"a_A": 3.454, "c_A": 4.626}, "LDA": {"a_A": 3.425, "c_A": 4.577}, "gap_eV": {"r²SCAN+rVV10": 1.75, "r²SCAN": 1.74, "PBEsol": 1.33, "LDA": 1.52, "HSE06": 2.5}, "last_filled_and_first_empty_levels'_shifts_from_the_wurtzite_phase_eV": {"HSE06": [0.7, -0.19]}}, "rock salt": {"search": "PET-MAD relaxed 67 starts, of which 67 kept this phase, and r²SCAN+rVV10 refined 7.", "r²SCAN+rVV10": {"a_A": 4.425, "volume_per_cation_site_A3": 21.66, "by_element": {"Ga": {"coordination": 4.3, "bond_A": 2.028, "bader_charge_e": 1.65}, "Sc": {"coordination": 5.6, "bond_A": 2.219, "bader_charge_e": 1.92}, "La": {"coordination": 6.5, "bond_A": 2.514, "bader_charge_e": 1.87}, "N": {"coordination": 4.4, "bond_A": 2.069, "bader_charge_e": -1.72}}}, "PBEsol": {"a_A": 4.429}, "LDA": {"a_A": 4.389}, "gap_eV": {"r²SCAN+rVV10": 2.02, "PBEsol": 1.64, "LDA": 1.8, "HSE06": 2.78}, "last_filled_and_first_empty_levels'_shifts_from_the_wurtzite_phase_eV": {"HSE06": [0.54, -0.07]}}, "zinc blende": {"search": "PET-MAD relaxed 51 starts, of which 51 kept this phase, and r²SCAN+rVV10 refined 2.", "r²SCAN+rVV10": {"a_A": 4.627, "volume_per_cation_site_A3": 24.76, "by_element": {"Ga": {"coordination": 4.0, "bond_A": 1.964, "bader_charge_e": 1.62}, "Sc": {"coordination": 4.0, "bond_A": 2.074, "bader_charge_e": 1.87}, "La": {"coordination": 4.0, "bond_A": 2.318, "bader_charge_e": 1.82}, "N": {"coordination": 3.8, "bond_A": 1.99, "bader_charge_e": -1.69}}}, "r²SCAN": {"a_A": 4.637}, "PBEsol": {"a_A": 4.628}, "LDA": {"a_A": 4.585}, "gap_eV": {"r²SCAN+rVV10": 2.32, "r²SCAN": 2.33, "PBEsol": 1.89, "LDA": 2.05, "HSE06": 3.18}, "last_filled_and_first_empty_levels'_shifts_from_the_wurtzite_phase_eV": {"HSE06": [-0.01, -0.22]}}}, "r²SCAN+rVV10_structure_of_the_wurtzite_phase": {"cell_A": [[9.908, 0.0, 0.0], [0.0, 11.441, 0.0], [0.0, 0.0, 10.446]], "fractional_positions": {"Ga": "0.9992 0.0034 0.9999; 0.1643 0.2497 0.0006; 0.0028 0.1613 0.2512; 0.1662 0.4043 0.2506; 0.9962 0.9985 0.4998; 0.1563 0.2520 0.5024; 0.9979 0.1583 0.7500; 0.1661 0.4159 0.7537; 0.0014 0.4937 0.0058; 0.1658 0.9239 0.2517; 0.0003 0.4989 0.5076; 0.1623 0.7537 0.5167; 0.9977 0.6688 0.7517; 0.1652 0.9236 0.7485; 0.3343 0.1742 0.2604; 0.4999 0.4126 0.2546; 0.5084 0.2500 0.5019; 0.3331 0.4971 0.0067; 0.5007 0.7496 0.9962; 0.5050 0.9222 0.2534; 0.5075 0.7532 0.5033; 0.4989 0.9158 0.7473; 0.8348 0.2425 0.0099; 0.6638 0.1625 0.2564; 0.6710 0.9971 0.5031; 0.8343 0.2406 0.4966; 0.6716 0.1544 0.7465; 0.6617 0.5051 0.0094; 0.8317 0.7524 0.9937; 0.8301 0.9262 0.2511; 0.6685 0.5046 0.4987; 0.8322 0.7520 0.5112; 0.6666 0.6756 0.7517; 0.8388 0.9164 0.7488", "Sc": "0.1673 0.7553 0.9764; 0.3305 0.0030 0.0080; 0.5037 0.2530 0.0000; 0.3330 0.9977 0.4831; 0.3300 0.1670 0.7380; 0.4972 0.4185 0.7461; 0.3371 0.6750 0.2438; 0.3294 0.4964 0.4877; 0.3385 0.6635 0.7405; 0.6713 0.9949 0.9942; 0.8301 0.4065 0.2409; 0.6622 0.6763 0.2463", "La": "0.0039 0.6748 0.2512; 0.8312 0.4080 0.7530", "N": "0.0003 0.0004 0.1894; 0.1674 0.2424 0.1904; 0.0010 0.1615 0.4377; 0.1518 0.4106 0.4367; 0.0016 0.9977 0.6868; 0.1486 0.2544 0.6896; 0.9984 0.1690 0.9404; 0.1668 0.4149 0.9428; 0.0096 0.4803 0.1882; 0.1877 0.7751 0.1704; 0.9989 0.6672 0.4734; 0.1514 0.9096 0.4390; 0.0202 0.5112 0.6923; 0.1608 0.7579 0.7082; 0.9886 0.6570 0.9451; 0.1595 0.9319 0.9333; 0.3354 0.0084 0.2165; 0.5013 0.2485 0.2011; 0.3316 0.1811 0.4511; 0.5122 0.4125 0.4423; 0.3333 0.9919 0.6847; 0.5153 0.2436 0.6900; 0.3279 0.1731 0.9384; 0.5009 0.4260 0.9463; 0.3307 0.4903 0.1995; 0.4989 0.7664 0.1825; 0.3314 0.6789 0.4517; 0.5144 0.9128 0.4396; 0.3228 0.4905 0.6839; 0.5096 0.7574 0.6886; 0.3430 0.6580 0.9429; 0.4953 0.9103 0.9346; 0.6645 0.0045 0.1945; 0.8327 0.2302 0.1954; 0.6668 0.1613 0.4425; 0.8338 0.4138 0.4554; 0.6679 0.9918 0.6926; 0.8344 0.2171 0.6784; 0.6772 0.1679 0.9341; 0.8281 0.4127 0.9827; 0.6539 0.5017 0.1949; 0.8176 0.7729 0.1764; 0.6716 0.6698 0.4455; 0.8340 0.9155 0.4413; 0.6497 0.5215 0.6827; 0.8338 0.7526 0.6977; 0.6674 0.6679 0.9417; 0.8469 0.9136 0.9338"}}, "notes_on_the_results": {"doubts": ["In r²SCAN, the rock salt phase distorted past our own limit of 0.40 Å rms. It ended 0.45 Å rms from that lattice's sites."]}, "run_times": ["one phase's search with PET-MAD, and its r²SCAN+rVV10 relaxations in our DFT code, 6 runs (96 atoms): 193 to 503 s each on 8 vCPUs (AMD EPYC).", "one route's r²SCAN+rVV10 relaxations and elastic bands in our DFT code, with starts and steps from PET-MAD (96 atoms): 532 s on 8 vCPUs (AMD EPYC).", "r²SCAN+rVV10 single points in our DFT code, with a search for lower electronic states and Bader charges (96 atoms): 699 s on 16 vCPUs (AMD EPYC).", "the phases, bands and saddle relaxed again in r²SCAN, in our DFT code, with steps from PET-MAD (96 atoms): 534 s on 8 vCPUs (AMD EPYC).", "r²SCAN single points in our DFT code, with a search for lower electronic states (96 atoms): 425 s on 16 vCPUs (AMD EPYC).", "the phases, bands and saddle relaxed again in PBEsol, in our DFT code, with steps from PET-MAD (96 atoms): 434 s on 8 vCPUs (AMD EPYC).", "PBEsol single points in our DFT code, with a search for lower electronic states (96 atoms): 50 s on 16 vCPUs (AMD EPYC).", "the phases, bands and saddle relaxed again in LDA, in our DFT code, with steps from PET-MAD (96 atoms): 444 s on 8 vCPUs (AMD EPYC).", "LDA single points in our DFT code, with a search for lower electronic states (96 atoms): 38 s on 16 vCPUs (AMD EPYC).", "HSE06 single points in our DFT code, with a search for lower electronic states (96 atoms): 1,178 s on 16 vCPUs (AMD EPYC)."]}